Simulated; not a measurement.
{"property": "hyperfine couplings of a paramagnetic defect, as ESR and ENDOR would see them", "host": "bixbyite In₂O₃", "formula": "In2O3", "defect": "Co on a site of In", "symbol": "Co_In", "charge": 0, "spin_S": "2", "lies_on": "site 1 of In's 2 kinds (6 O at a mean 2.18 Å in the crystal)", "method": "Every coupling is calculated by DFT, and not measured, in the plane-wave PAW program VASP 6.6.1 (a patched build), with the tensors as in Szász, Hornos, Marsman and Gali (Phys. Rev. B 88, 075202). Each is under its method's name: the screened hybrid HSE06; DD-PBE0, an unscreened hybrid with a share of 1/ε∞ = 0.232 of exact exchange (with ε∞ from r²SCAN in our DFT code); the meta-GGA r²SCAN; or the GGA PBEsol. With less exact exchange a trapped carrier tends to spread further. The cell has 160 sites, on r²SCAN's lattice from our DFT code, with the Γ point alone, a cutoff of 400 eV and the PAW files Co_pv, In_d and O. The starting structure and the spin came from an earlier search over sites, shapes and spins, in r²SCAN and HSE06 in our DFT code. HSE06 relaxed it at that spin, aiming at forces under 0.05 eV/Å. Each method was then made self-consistent at that one structure and spin, from HSE06's orbitals. The contact term includes VASP's perturbative term for the core's polarisation at Co and O, which VASP finds with a GGA's potential in every method. It leaves out the frozen core's polarisation at In. No zero-field splitting is given, since this method can't give one for spins on heavier atoms or on separate anions. The calculation is scalar-relativistic, with no spin–orbit coupling, and so has no g shift and no orbital term. It has no vibrations either. Nuclear spins, moments and abundances are from EasySpin's table, after Stone (IAEA INDC(NDS)-0658 and 0650).", "lab_check": "For transition-metal guests' own nuclei, the method missed its check against 28 measured couplings: HSE06's median error in a coupling's size was 39%, with 8 within 30%. DD-PBE0's was 39%, r²SCAN's 51% and PBEsol's 48%. Even the 16 d³ and d⁵ ions of V to Fe, which have little orbital moment, were all too small in size in HSE06, by 30 to 57%. The 5 d⁷ and d⁸ ions of Co, Ni and Cu, whose orbital term is left out, were all too large, by 15 to 216%. For nuclei other than transition-metal guests' own, the method passed its check against 73 measured couplings of 45 centres: HSE06's median error in a coupling's size was 7%, with 65 within 30%. DD-PBE0's was 7%, r²SCAN's 10% and PBEsol's 19%. HSE06's median error in 16 measured quadrupole couplings' sizes was 8%, and 58 of 71 centres had the point group of their source's model. Signs weren't checked, and many of the measured values were read from abstracts or from others' tables. Another 8 measured centres have no finished calculation.", "known_error": "In tests in HSE06 on a few centres, the largest coupling of the atom with the most spin changed by up to 7% in a cell twice as large (5 centres, in SiC, AlN, Si₃N₄ and HfO₂), by up to 3% with a higher cutoff and finer grids (9 centres), and by under 1% when relaxed further (10). In the first two of those tests, weaker couplings changed by up to 11% and 6%. All of those were at the Γ point. For five more centres in smaller cells of InGaZnO₄, In₂O₃ and ZnO, three of them at a mean-value point, the higher cutoff and finer grids changed none by over 4%. In narrower gaps the spin reaches further, and the errors are larger: for Se⁺ in Si, in PBEsol, 512 sites on a mesh changed the nearest Si's coupling by about 20%, and a weaker one by over a factor of two. Each PAW file was tested on a few small radicals or free ions, against all-electron X2C in PySCF in the same functional, with the coupling's operator by our own code. Each isotope below has VASP's error in a for the worst test with s-like spin, and for the worst with pure p or d spin, whose a comes from polarisation alone, where there was such a test. Those errors are percentages of the all-electron HSE06 value, and a positive one lies on the side away from zero. With p or d spin, much of r²SCAN's and PBEsol's difference from HSE06 in a is this error in the core's treatment, so b and the atoms' spins compare the functionals more fairly. The field gradients weren't tested in that way. Quadrupole couplings of B, Zn, Ga, Ge and In may be somewhat off. Searching 47 defects again, with three times the random moves, found a state that was over 0.1 eV lower at 5 of their 154 stable charges (3%), all in oxides.", "definitions": "Couplings are for H = S·A·I, with the state's whole spin S, and include the sign of the isotope's magnetic moment. The isotropic part a is the contact term. The axial part b is half of the dipolar principal value of largest size, so an axial tensor has a + 2b along its axis and a − b across it. At g = 2, 28.0 MHz splits a line by 1 mT. Vzz is the electric field gradient's principal value of largest size, and η is |Vxx − Vyy|/|Vzz|. In the methods other than HSE06, b and Vzz are from the principal values whose axes lie nearest to HSE06's. An atom's spin is the net spin, in electrons, of all the space that is nearer to it than to any other atom, so a vacancy's is shared among its neighbours. The parts by angular momentum are those within its PAW sphere, which misses much of a diffuse orbital and can take in some of a neighbour's. Places are in Å from the defect's middle. They and the axes are in the Cartesian frame of the primitive cell below. A small v is a vacancy.", "notes": ["Another state, with S = 1, was relaxed too, and in HSE06 lies 0.17 eV above this one.", "Spin lies in the d shell of Co. Except in high-spin d⁵ and octahedral d³, the missing orbital term can change its couplings by up to a factor of three, or even their sign."], "structure_in_HSE06": {"in_words": "One Co lies on a 6-fold site of In, with 6 O at 2.06 to 2.08 Å.", "atoms_as_element_x_y_z_spin": ["Co 0.00 0.00 0.00 3.23", "O -1.29 0.88 -1.34 0.11", "O 1.29 -0.88 1.34 0.11", "O 0.89 -1.34 -1.29 0.11", "O -0.89 1.34 1.30 0.11", "O -1.35 -1.30 0.90 0.11", "O 1.35 1.30 -0.90 0.11"]}, "spin_on_all_atoms_by_element": {"HSE06": {"Co": 3.23, "In": 0.02, "O": 0.75}, "DD-PBE0": {"Co": 3.22, "In": 0.02, "O": 0.76}, "r²SCAN": {"Co": 3.1, "In": 0.03, "O": 0.87}, "PBEsol": {"Co": 2.97, "In": 0.04, "O": 0.98}}, "isotopes": {"⁵⁹Co": {"I": "7/2", "γ/2π_MHz/T": 10.077, "Q_barn": 0.42, "natural_abundance_percent": 100.0, "tests_on_radicals": {"with pure d spin": {"all_electron_a_in_HSE06_MHz": -307, "VASP's_error_percent": {"HSE06": 6, "r²SCAN": 34, "PBEsol": 7}}}}, "¹⁷O": {"I": "5/2", "γ/2π_MHz/T": -5.774, "Q_barn": -0.0256, "natural_abundance_percent": 0.038, "tests_on_radicals": {"with s-like spin": {"all_electron_a_in_HSE06_MHz": -275, "VASP's_error_percent": {"HSE06": 3, "r²SCAN": 15, "PBEsol": 6}}, "with pure p spin": {"all_electron_a_in_HSE06_MHz": -58.8, "VASP's_error_percent": {"HSE06": 5, "r²SCAN": 69, "PBEsol": 19}}, "VASP's_error_in_b_in_HSE06_percent": 2}}, "¹¹⁵In": {"I": "9/2", "γ/2π_MHz/T": 9.386, "Q_barn": 0.77, "natural_abundance_percent": 95.71, "tests_on_radicals": {"with s-like spin": {"all_electron_a_in_HSE06_MHz": 3007, "VASP's_error_percent": {"HSE06": -3, "r²SCAN": 0, "PBEsol": 1}}, "with pure p spin": {"all_electron_a_in_HSE06_MHz": -489, "VASP's_error_percent": {"HSE06": -3, "r²SCAN": 2, "PBEsol": -2}}, "VASP's_error_in_b_in_HSE06_percent": 0}}}, "about_the_shells": "No symmetry was imposed on the runs. The approximate point group has those of the crystal's operations that keep the nearby atoms within 0.07 Å (0.2 Å in a flexible network, if its bonds match), and the main spins and their couplings within 15%, in HSE06 or on a mesh if one was run. Spins and tensors are averaged over it, since the supercell and its k-point often have less symmetry than the defect. Where they split like nuclei by more than that, the group found is too low. A shell is the nuclei of one element that lie about as far from the defect's middle and whose principal values match within about 5% of the largest, by symmetry or by chance. Its values are their mean, and its place, neighbours and axis are those of one of them. Only the defect's own atoms, those with the most spin and the most strongly coupled are given, and none that lies nearly as close to the defect's image in the next cell. The values are for one frozen structure, whose spin can be gathered on fewer atoms than ESR finds. A real centre that hops or tunnels between like distortions shows their average, and one on another of the host's sites may differ.", "approximate_point_group": "S6", "shells": [{"nucleus": "⁵⁹Co", "count": 1, "role": "the defect's own and the one with the most spin in HSE06", "place_Å": "0.00 0.00 0.00", "neighbours": "6 O at 2.06 to 2.08 Å", "spin_on_each_atom": {"HSE06": 3.234, "DD-PBE0": 3.22, "r²SCAN": 3.104, "PBEsol": 2.97}, "spin_in_its_sphere_in_HSE06": {"p": 0.002, "d": 3.204}, "isotropic_a_MHz": {"HSE06": -174, "DD-PBE0": -172, "r²SCAN": -146, "PBEsol": -130}, "core's_part_of_a_in_HSE06_MHz": -212, "axial_b_MHz": {"HSE06": -45.5, "DD-PBE0": -45.1, "r²SCAN": -38.7, "PBEsol": -38.5}, "principal_values_in_HSE06_MHz": [-265, -129, -129], "axis_of_b_in_HSE06": "0.58 0.58 0.58", "quadrupole_coupling_eQVzz/h_MHz": {"HSE06": -191, "DD-PBE0": -189, "r²SCAN": -158, "PBEsol": -157}, "η_in_HSE06": 0.0}, {"nucleus": "¹⁷O", "count": 6, "place_Å": "0.89 -1.34 -1.29", "from_the_nearest_atom_with_the_most_spin_Å": 2.06, "neighbours": "1 Co at 2.06 Å and 3 In at 2.16 to 2.23 Å", "spin_on_each_atom": {"HSE06": 0.114, "DD-PBE0": 0.115, "r²SCAN": 0.126, "PBEsol": 0.133}, "spin_in_its_sphere_in_HSE06": {"s": 0.006, "p": 0.095}, "isotropic_a_MHz": {"HSE06": -12.4, "DD-PBE0": -12.4, "r²SCAN": -14.1, "PBEsol": -11.9}, "core's_part_of_a_in_HSE06_MHz": 3.9, "axial_b_MHz": {"HSE06": -4.27, "DD-PBE0": -4.27, "r²SCAN": -4.29, "PBEsol": -3.73}, "principal_values_in_HSE06_MHz": [-21.0, -8.65, -7.64], "axis_of_b_in_HSE06": "-0.47 0.61 0.63", "quadrupole_coupling_eQVzz/h_MHz": {"HSE06": 1.68, "DD-PBE0": 1.67, "r²SCAN": 1.62, "PBEsol": 1.39}, "η_in_HSE06": 0.92}, {"nucleus": "¹¹⁵In", "count": 6, "place_Å": "-2.86 -0.01 -2.52", "from_the_nearest_atom_with_the_most_spin_Å": 3.81, "neighbours": "6 O at 2.13 to 2.24 Å", "spin_on_each_atom": {"HSE06": 0.002, "DD-PBE0": 0.002, "r²SCAN": 0.003, "PBEsol": 0.004}, "spin_in_its_sphere_in_HSE06": {"p": 0.001, "d": 0.001}, "isotropic_a_MHz": {"HSE06": -1.84, "DD-PBE0": -1.61, "r²SCAN": -1.44, "PBEsol": 4.63}, "axial_b_MHz": {"HSE06": 0.68, "DD-PBE0": 0.69, "r²SCAN": 0.75, "PBEsol": 0.86}, "principal_values_in_HSE06_MHz": [-2.65, -2.38, -0.48], "axis_of_b_in_HSE06": "0.73 0.54 0.42", "quadrupole_coupling_eQVzz/h_MHz": {"HSE06": 115, "DD-PBE0": 115, "r²SCAN": 110, "PBEsol": 111}, "η_in_HSE06": 0.93}, {"nucleus": "¹¹⁵In", "count": 6, "place_Å": "2.16 0.02 -2.51", "from_the_nearest_atom_with_the_most_spin_Å": 3.31, "neighbours": "6 O at 2.13 to 2.23 Å", "spin_on_each_atom": {"HSE06": 0.001, "DD-PBE0": 0.001, "r²SCAN": 0.002, "PBEsol": 0.003}, "isotropic_a_MHz": {"HSE06": -1.76, "DD-PBE0": -1.45, "r²SCAN": -2.04, "PBEsol": -2.09}, "axial_b_MHz": {"HSE06": 0.58, "DD-PBE0": 0.59, "r²SCAN": 0.63, "PBEsol": 0.77}, "principal_values_in_HSE06_MHz": [-2.49, -2.2, -0.59], "axis_of_b_in_HSE06": "-0.60 0.00 0.80", "quadrupole_coupling_eQVzz/h_MHz": {"HSE06": 115, "DD-PBE0": 115, "r²SCAN": 109, "PBEsol": 108}, "η_in_HSE06": 0.85}, {"nucleus": "¹¹⁵In", "count": 6, "place_Å": "0.00 5.07 0.00", "from_the_nearest_atom_with_the_most_spin_Å": 5.07, "neighbours": "6 O at 2.17 to 2.19 Å", "spin_on_each_atom": {"HSE06": 0.0, "DD-PBE0": 0.0, "r²SCAN": 0.0, "PBEsol": 0.0}, "isotropic_a_MHz": {"HSE06": -0.89, "DD-PBE0": -0.91, "r²SCAN": -1.17, "PBEsol": -1.84}, "axial_b_MHz": {"HSE06": 0.11, "DD-PBE0": 0.11, "r²SCAN": 0.1, "PBEsol": 0.1}, "principal_values_in_HSE06_MHz": [-1.02, -0.97, -0.67], "axis_of_b_in_HSE06": "0.07 1.00 0.00", "quadrupole_coupling_eQVzz/h_MHz": {"HSE06": 154, "DD-PBE0": 153, "r²SCAN": 144, "PBEsol": 148}, "η_in_HSE06": 0.08}, {"nucleus": "¹⁷O", "count": 6, "place_Å": "-4.07 1.42 -1.34", "from_the_nearest_atom_with_the_most_spin_Å": 4.52, "neighbours": "4 In at 2.14 to 2.21 Å", "spin_on_each_atom": {"HSE06": 0.005, "DD-PBE0": 0.005, "r²SCAN": 0.007, "PBEsol": 0.009}, "spin_in_its_sphere_in_HSE06": {"p": 0.004}, "isotropic_a_MHz": {"HSE06": -0.35, "DD-PBE0": -0.36, "r²SCAN": -0.56, "PBEsol": -0.54}, "core's_part_of_a_in_HSE06_MHz": 0.17, "axial_b_MHz": {"HSE06": -0.28, "DD-PBE0": -0.29, "r²SCAN": -0.36, "PBEsol": -0.39}, "principal_values_in_HSE06_MHz": [-0.91, -0.12, -0.02], "axis_of_b_in_HSE06": "0.98 -0.19 -0.05", "quadrupole_coupling_eQVzz/h_MHz": {"HSE06": 1.32, "DD-PBE0": 1.32, "r²SCAN": 1.27, "PBEsol": 1.26}, "η_in_HSE06": 0.43}], "agreement_between_methods": {"about": "Each is against HSE06. The overlap is 1 − Σ|s − s′|/Σ(|s| + |s′|) over all atoms, and is 1 where their spins are the same. The counts and the mean are over the shells above that have a principal value of 5 MHz or more in HSE06, and the mean is of the changes' sizes, in the principal value whose axis lies nearest to that of HSE06's largest. DD-PBE0 has nearly HSE06's share of exact exchange in this host, so their agreement is little test.", "DD-PBE0": {"overlap_of_the_atoms'_spins": 1.0, "shells_with_the_same_sign_of_a": "2 of 2", "same_strongest_shell": true, "mean_change_in_the_largest_principal_value_percent": 1}, "r²SCAN": {"overlap_of_the_atoms'_spins": 0.97, "shells_with_the_same_sign_of_a": "2 of 2", "same_strongest_shell": true, "mean_change_in_the_largest_principal_value_percent": 12}, "PBEsol": {"overlap_of_the_atoms'_spins": 0.93, "shells_with_the_same_sign_of_a": "2 of 2", "same_strongest_shell": true, "mean_change_in_the_largest_principal_value_percent": 15}}, "host_crystal": {"space_group": "Ia-3", "primitive_cell_Å": ["5.0785 5.0785 5.0785", "5.0785 -5.0785 -5.0785", "-5.0785 5.0785 -5.0785"], "supercell_matrix": [[-1, 1, 0], [-1, -1, -2], [-1, -2, -1]], "nearest_image_Å": 14.4}, "run_times": ["a rough start in PBEsol or PBEsol+U, an HSE06 relaxation, and the couplings in HSE06 and then in the three other methods, in VASP (160 atoms): 11,715 s on 32 vCPUs (AMD EPYC).", "a rough start in PBEsol or PBEsol+U and an HSE06 relaxation of the other state, in VASP (160 atoms): 4,203 s on 32 vCPUs (AMD EPYC)."]}